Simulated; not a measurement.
{"material": "amorphous SiO₂/largely crystalline HfO₂ with an oxide layer of 50% Ce and 50% Ge", "family": "dipole layers between amorphous silica and largely crystalline hafnia", "design": {"dopant": "Ge", "codopant": "Ce", "share": 50}, "added_cations_1e14_per_cm2": {"Ce": 3.63, "Ge": 3.63}, "method": "Learned potentials made this structure. NEP89 quenched the two films, and PET-MAD relaxed them, and then, with every mass set to 25 u, melted the middle of the stack at 5000 K, held it at 3200 K for 4.5 ps, cooled it to 1400 K in 9 ps and then to 100 K, and relaxed it. r²SCAN at 500 eV (PAW, Γ point, dipole correction) then relaxed it for up to 12 steps, towards 0.12 eV/Å. Atoms tagged 0 stayed where the potentials put them, and those tagged 2 moved as one body. The undoped stacks' and crystalline oxides' values were calculated beforehand in the DFT code, with the same PAW files. A threshold shift is the vacuum step of a blank, which is the same stack with a layer of HfO₂, less this stack's.", "check_against_measurements": "This method missed its check: for six elements, differences between mean shifts were 0.32 V off, where 0.25 was allowed and predicting no change gives 0.44. That supports a large change's direction, and not its size. The other quantities are unchecked. No measured shift was compared for Ce. No measured shift was compared for Ge.", "limits": "There is no silicon channel, gate metal or fixed charge, and the layer was put at the interface by hand. The potentials have no explicit long-range electrostatics. PET-MAD's energies favour large dipoles more than r²SCAN's do, so it probably exaggerates differences between layers. The slab's free faces can set its gap. The melt's height is fixed by an assumed volume for each oxide, which the added thickness mostly repeats.", "note": "This is one small glass. Its step scatters from glass to glass by 0.6 to 1.2 V, depending on the layer, so only the mean of many is a prediction. A state's shares are as the DFT code divides it among the atoms, and another division would give other shares.", "zero_of_the_shifts": "The blank only adds HfO₂ to HfO₂, which should shift nothing, yet its vacuum step lies 0.26 ± 0.05 V from that of the stack with no layer, for an unknown cause. So the zero of these shifts is unsure by about that much, and those from the blank were mostly more negative than the measured ones.", "threshold_shift_of_all_cells_V": {"mean": -0.392, "standard_error": 0.061, "cells": 122, "mean_from_the_stack_with_no_layer": -0.126}, "r2SCAN": {"vacuum_step_hafnia_less_silica_eV": -0.969, "slab_gap_eV": 0.984, "highest_filled_state_shares": {"Si": 0.0, "O": 0.94, "Hf": 0.05, "Ge": 0.0, "Ce": 0.0}, "lowest_empty_state_shares": {"Si": 0.0, "O": 0.04, "Hf": 0.0, "Ge": 0.0, "Ce": 0.95}, "threshold_shift_V": -1.113, "largest_force_left_eV_per_angstrom": 0.099, "dopants": {"Ce": {"effective_coordination_number": 4.19, "oxygen_bond_angstrom": 2.227, "share_of_its_oxygens_on_Si": 0.35, "share_of_its_oxygens_on_Hf": 0.53}, "Ge": {"effective_coordination_number": 3.97, "oxygen_bond_angstrom": 1.765, "share_of_its_oxygens_on_Si": 0.62, "share_of_its_oxygens_on_Hf": 0.31}}, "Si_O_Si_bridges": 38, "oxygens_on_one_Si": 20, "O_O_bonds": 0}, "structure_from_the_learned_potentials": {"cell_angstrom": [10.5, 10.5, 29.0], "elements": "Si Si Si O O Si O Si O O O O O Si O Si O Si O O O Si O O Si O O O O O Si Si Si O Si Si O Si O O O O Si O Si O O O O O Si Si O O O Si Si O O O Si O O Si O O O O O O O O Hf O O O Hf O O O O O O O O O O O Hf Hf O O O O Hf O Hf Hf Hf Hf Hf O O O O Hf O Hf O Hf Hf O O O O Hf O O Hf O Hf Hf Hf O O Hf Hf O Hf Hf O O O O Hf O O O O O O O O O O O O O O Ge O Ce O O Ge Ce O O O O Ge Ce O O O Ce O Ge", "tags": "100000100111101010100010000011111100110000011010001111111110111101101000122212212212222111111221112121211212122211211122211221112212212111221221111111111111111111111111", "positions_angstrom": [[6.09, 3.934, 11.791], [4.351, 6.326, 8.642], [2.448, 8.462, 7.793], [2.838, 4.144, 5.953], [7.627, 9.33, 5.095], [5.653, 1.527, 7.542], [4.817, 1.077, 8.883], [7.677, 0.293, 5.789], [6.146, 0.677, 6.223], [0.48, 5.258, 14.144], [9.652, 5.056, 11.872], [3.708, 6.169, 10.143], [4.717, 9.741, 11.889], [7.079, 5.138, 5.895], [7.637, 8.535, 19.343], [1.261, 4.443, 6.202], [2.424, 3.785, 9.893], [0.442, 7.311, 6.143], [10.198, 3.746, 9.798], [1.574, 8.473, 6.409], [0.241, 3.421, 5.401], [9.214, 2.897, 5.718], [10.084, 10.028, 18.431], [8.537, 1.519, 5.059], [8.112, 7.9, 5.725], [5.745, 7.101, 8.483], [7.882, 7.853, 7.346], [10.353, 6.924, 7.594], [1.666, 1.822, 8.565], [3.841, 8.0, 16.301], [0.03, 7.663, 9.066], [8.742, 9.99, 10.395], [9.547, 5.265, 10.254], [0.198, 6.389, 10.033], [7.291, 6.694, 8.335], [4.309, 4.074, 6.631], [6.493, 8.013, 12.815], [6.595, 6.53, 13.487], [3.362, 9.729, 8.141], [4.557, 2.524, 6.944], [8.149, 4.062, 5.334], [8.451, 0.153, 7.207], [8.473, 1.536, 8.076], [9.374, 0.039, 11.78], [3.286, 10.495, 12.119], [7.405, 5.312, 7.487], [1.422, 8.456, 9.042], [3.285, 7.091, 7.707], [7.002, 2.208, 8.145], [9.685, 7.836, 5.291], [6.309, 9.466, 12.086], [2.543, 8.98, 16.284], [9.448, 8.761, 9.601], [7.364, 3.402, 10.94], [0.245, 3.0, 12.925], [0.551, 4.596, 12.68], [3.166, 4.802, 10.891], [8.837, 0.946, 9.555], [9.678, 4.918, 16.397], [4.376, 4.826, 8.066], [5.034, 4.814, 15.204], [8.209, 6.11, 9.638], [8.432, 2.086, 14.306], [1.15, 3.358, 9.027], [0.984, 4.418, 7.822], [2.167, 9.535, 12.818], [6.995, 0.047, 13.067], [9.368, 2.627, 7.316], [5.371, 6.252, 14.506], [7.318, 6.586, 5.161], [1.026, 5.926, 5.565], [5.529, 4.662, 5.706], [1.361, 9.861, 19.718], [3.923, 6.448, 22.119], [6.41, 1.202, 23.878], [3.923, 9.948, 22.12], [6.548, 2.704, 19.688], [6.452, 6.448, 21.921], [1.205, 6.444, 21.942], [5.659, 4.679, 19.968], [6.409, 4.7, 23.875], [3.61, 1.194, 23.939], [8.374, 3.344, 19.199], [8.85, 8.196, 23.941], [1.164, 4.695, 23.898], [6.41, 8.205, 23.871], [9.179, 2.941, 22.127], [3.211, 6.722, 18.554], [6.19, 9.945, 19.79], [6.699, 6.692, 19.817], [5.333, 8.145, 20.358], [2.688, 4.791, 20.016], [2.01, 5.014, 12.027], [6.452, 9.955, 21.917], [2.462, 6.445, 23.522], [7.176, 9.527, 10.672], [1.609, 6.616, 19.906], [9.725, 4.741, 18.44], [10.297, 1.193, 22.421], [9.403, 1.436, 18.695], [7.703, 9.946, 23.506], [2.483, 8.359, 20.289], [1.206, 9.946, 21.941], [5.239, 1.212, 20.302], [8.003, 6.475, 14.279], [2.461, 2.944, 23.521], [0.368, 6.536, 18.27], [10.294, 4.693, 22.424], [2.993, 10.42, 15.701], [7.702, 6.446, 23.508], [2.461, 9.945, 23.522], [9.179, 9.944, 22.125], [10.45, 8.146, 20.267], [6.444, 4.026, 15.428], [6.454, 2.944, 21.919], [1.702, 2.939, 19.82], [9.995, 8.25, 13.69], [5.644, 6.688, 18.127], [7.702, 2.942, 23.508], [3.61, 8.195, 23.938], [5.041, 4.698, 22.402], [4.146, 4.912, 18.51], [9.74, 6.565, 15.126], [1.207, 2.94, 21.939], [3.925, 2.947, 22.123], [9.411, 8.062, 18.43], [7.003, 2.212, 16.028], [7.643, 0.877, 19.478], [5.04, 8.199, 22.4], [5.042, 1.198, 22.401], [2.453, 1.031, 19.374], [1.166, 8.197, 23.899], [8.848, 4.692, 23.939], [5.097, 1.613, 15.351], [10.295, 8.196, 22.424], [8.926, 2.057, 16.822], [0.113, 1.293, 20.337], [1.872, 2.337, 15.988], [1.166, 1.197, 23.898], [8.852, 1.192, 23.94], [0.159, 4.721, 20.286], [9.18, 6.445, 22.129], [3.609, 4.697, 23.936], [4.07, 3.956, 14.16], [1.433, 8.291, 15.316], [4.55, 4.038, 11.277], [9.157, 8.044, 16.418], [3.458, 1.364, 12.974], [3.271, 3.097, 18.36], [4.379, 7.938, 17.952], [2.096, 9.306, 17.807], [8.407, 9.794, 14.682], [5.952, 2.46, 17.805], [2.679, 0.415, 10.676], [0.872, 9.334, 13.973], [8.618, 2.091, 12.222], [7.259, 0.088, 16.038], [4.908, 9.616, 18.238], [0.396, 2.98, 18.293], [6.515, 5.394, 12.34], [4.597, 2.323, 13.844], [3.552, 1.248, 17.262], [6.049, 2.674, 12.863], [0.02, 0.236, 14.608], [8.378, 6.175, 18.915], [0.105, 2.78, 15.365], [4.211, 4.941, 16.557], [3.078, 0.749, 9.032]]}, "structure_after_r2SCAN": {"cell_angstrom": [10.5, 10.5, 29.0], "elements": "Si Si Si O O Si O Si O O O O O Si O Si O Si O O O Si O O Si O O O O O Si Si Si O Si Si O Si O O O O Si O Si O O O O O Si Si O O O Si Si O O O Si O O Si O O O O O O O O Hf O O O Hf O O O O O O O O O O O Hf Hf O O O O Hf O Hf Hf Hf Hf Hf O O O O Hf O Hf O Hf Hf O O O O Hf O O Hf O Hf Hf Hf O O Hf Hf O Hf Hf O O O O Hf O O O O O O O O O O O O O O Ge O Ce O O Ge Ce O O O O Ge Ce O O O Ce O Ge", "tags": "100000100111101010100010000011111100110000011010001111111110111101101000122212212212222111111221112121211212122211211122211221112212212111221221111111111111111111111111", "positions_angstrom": [[6.256, 4.071, 11.779], [4.351, 6.326, 8.642], [2.448, 8.462, 7.793], [2.838, 4.144, 5.953], [7.627, 9.33, 5.095], [5.653, 1.527, 7.542], [4.846, 1.059, 8.879], [7.677, 0.293, 5.789], [6.146, 0.677, 6.223], [0.603, 5.436, 14.118], [9.731, 5.12, 11.894], [3.746, 6.21, 10.149], [4.93, 9.955, 12.023], [7.079, 5.138, 5.895], [8.03, 8.88, 19.367], [1.261, 4.443, 6.202], [2.505, 3.819, 9.899], [0.442, 7.311, 6.143], [10.263, 3.77, 9.838], [1.574, 8.473, 6.409], [0.241, 3.421, 5.401], [9.214, 2.897, 5.718], [10.469, 10.364, 18.44], [8.537, 1.519, 5.059], [8.112, 7.9, 5.725], [5.745, 7.101, 8.483], [7.882, 7.853, 7.346], [10.353, 6.924, 7.594], [1.706, 1.834, 8.623], [4.224, 8.354, 16.323], [0.029, 7.679, 9.067], [8.878, 10.1, 10.412], [9.562, 5.274, 10.268], [0.206, 6.405, 10.026], [7.291, 6.694, 8.335], [4.309, 4.074, 6.631], [6.7, 8.15, 12.779], [6.8, 6.689, 13.466], [3.362, 9.729, 8.141], [4.557, 2.524, 6.944], [8.149, 4.062, 5.334], [8.451, 0.153, 7.207], [8.473, 1.536, 8.076], [9.569, 0.186, 11.756], [3.488, 10.69, 12.198], [7.405, 5.312, 7.487], [1.428, 8.461, 9.041], [3.285, 7.091, 7.707], [7.002, 2.208, 8.145], [9.685, 7.836, 5.291], [6.516, 9.648, 12.181], [2.903, 9.301, 16.321], [9.481, 8.806, 9.626], [7.543, 3.548, 10.934], [0.388, 3.13, 12.985], [0.654, 4.717, 12.678], [3.268, 4.829, 10.897], [8.939, 1.009, 9.529], [9.973, 5.18, 16.456], [4.376, 4.826, 8.066], [5.272, 5.05, 15.219], [8.228, 6.128, 9.632], [8.618, 2.305, 14.368], [1.207, 3.386, 9.054], [0.984, 4.418, 7.822], [2.386, 9.74, 12.926], [7.256, 0.174, 13.193], [9.368, 2.627, 7.316], [5.574, 6.477, 14.491], [7.318, 6.586, 5.161], [1.026, 5.926, 5.565], [5.529, 4.662, 5.706], [1.755, 10.202, 19.775], [4.369, 6.808, 22.164], [6.856, 1.562, 23.923], [4.369, 10.308, 22.165], [6.958, 3.062, 19.752], [6.898, 6.809, 21.966], [1.651, 6.804, 21.987], [6.057, 5.036, 20.015], [6.855, 5.06, 23.92], [4.056, 1.554, 23.984], [8.784, 3.685, 19.257], [9.296, 8.556, 23.986], [1.61, 5.055, 23.943], [6.856, 8.565, 23.916], [9.625, 3.301, 22.171], [3.605, 7.065, 18.575], [6.593, 10.298, 19.832], [7.085, 7.039, 19.854], [5.748, 8.498, 20.402], [3.102, 5.144, 20.053], [2.118, 5.076, 12.028], [6.898, 10.315, 21.962], [2.908, 6.806, 23.566], [7.305, 9.746, 10.74], [2.02, 6.965, 19.939], [10.112, 5.084, 18.507], [10.743, 1.553, 22.466], [9.793, 1.774, 18.739], [8.149, 10.306, 23.551], [2.891, 8.711, 20.314], [1.652, 10.306, 21.985], [5.654, 1.564, 20.343], [8.211, 6.651, 14.268], [2.907, 3.304, 23.566], [0.759, 6.875, 18.302], [10.74, 5.053, 22.469], [3.282, 10.736, 15.691], [8.148, 6.806, 23.553], [2.907, 10.306, 23.567], [9.625, 10.304, 22.169], [10.861, 8.502, 20.294], [6.696, 4.278, 15.408], [6.9, 3.304, 21.963], [2.08, 3.302, 19.856], [10.251, 8.465, 13.814], [6.042, 7.022, 18.147], [8.148, 3.303, 23.552], [4.056, 8.556, 23.982], [5.487, 5.058, 22.447], [4.537, 5.24, 18.546], [9.924, 6.761, 15.15], [1.653, 3.3, 21.984], [4.371, 3.307, 22.167], [9.796, 8.392, 18.478], [7.285, 2.504, 16.105], [8.041, 1.233, 19.52], [5.486, 8.559, 22.445], [5.488, 1.558, 22.446], [2.834, 1.372, 19.424], [1.612, 8.557, 23.943], [9.294, 5.053, 23.984], [5.395, 1.861, 15.416], [10.741, 8.556, 22.468], [9.252, 2.36, 16.856], [0.51, 1.646, 20.369], [2.163, 2.602, 16.042], [1.612, 1.557, 23.943], [9.298, 1.552, 23.985], [0.586, 5.056, 20.32], [9.626, 6.805, 22.174], [4.055, 5.057, 23.981], [4.307, 4.146, 14.216], [1.743, 8.582, 15.44], [4.7, 4.135, 11.274], [9.392, 8.272, 16.46], [3.671, 1.593, 13.004], [3.627, 3.434, 18.409], [4.774, 8.278, 17.974], [2.509, 9.677, 17.85], [8.658, 10.007, 14.88], [6.321, 2.874, 17.873], [2.85, 0.504, 10.741], [1.114, 9.565, 14.096], [8.779, 2.203, 12.298], [7.542, 0.391, 16.214], [5.304, 9.948, 18.281], [0.772, 3.316, 18.31], [6.676, 5.529, 12.342], [4.833, 2.51, 13.901], [3.816, 1.561, 17.312], [6.253, 2.82, 12.864], [0.23, 0.473, 14.677], [8.782, 6.521, 18.995], [0.376, 3.062, 15.426], [4.498, 5.244, 16.59], [3.116, 0.748, 9.055]]}, "run_times": ["melt and quench of 2 cells with the learned potential PET-MAD, 64 runs (168 atoms): 2,917 to 5,629 s each on 4 vCPUs (AMD EPYC, Intel Xeon).", "r²SCAN relaxation, 128 runs (168 atoms): 474 to 12,619 s each on 16 vCPUs (AMD EPYC, Intel Xeon).", "HSE06 single point, 4 runs (168 atoms): 518 to 1,249 s each on 16 vCPUs (AMD EPYC, Intel Xeon)."]}